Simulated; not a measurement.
{"formula": "Sr", "space_group": "Fm-3m", "property": "the elastic constants, and the bulk, shear and Young's moduli, in a hybrid", "method": {"name": "small strains in a hybrid, starting from the crystal as relaxed in r²SCANh", "program": "dft", "run_in": "r²SCANh", "in_general": "The crystal is strained slightly along each independent direction, in the hybrid that relaxed it and its own magnetic order. Each cell's atoms are relaxed on a coarse k-mesh, and r²SCAN's change of stress on a fine one corrects for that, except in a magnetic or correlated insulator, or where a strain nearly closes r²SCAN's gap. The moduli are Hill's means at 0 K. The DFT code relaxes the crystal and each strained cell's atoms, and gives the stresses. Our own scripts combine them and fit the constants.", "caveats": ["Those differ slightly, which adds to the error of any difference between the runs, and can by itself fail a check."]}, "caution": "Some of these results are doubtful; see the notes after them.", "structure": {"cell": {"a": 6.132}, "sites": [["Sr", "4a", 0, 0, 0]], "relaxed_in": "r²SCANh", "starting_structure": "a measured one from the Crystallography Open Database"}, "values": {"bulk_modulus_in_GPa": null, "shear_modulus_in_GPa": null, "Young's_modulus_in_GPa": null}, "notes_on_the_results": {"notes": ["There are no reliable elastic constants in r²SCANh. A strained cell lies 1.7 meV per atom higher than it would if its stress were linear in the strain, so the stresses give no reliable elastic constants. That can happen where a strain lets an open shell's orbitals or spins settle into another state, or where the crystal is near an instability.", "A linear fit to the stresses all the same gives, in GPa, C₁₁ = 12.4, C₁₂ = 10.8, C₄₄ = 13.9 (atoms relaxed under strains of about 2%). Hill's mean of those gives a bulk modulus of 11.4 GPa and a shear modulus of 5.3 GPa. These numbers may be far off, and don't count as results."]}, "run_times": {"this_calculation": ["r²SCAN relaxation in a fixed cell for the elastic constants (1 atom, 19×19×19 k-mesh, spin-polarised, 1 step): 20 s on 4 vCPUs (AMD EPYC).", "r²SCAN relaxation in a fixed cell for the elastic constants, 2 runs (1 atom, 19×19×19 k-mesh, spin-polarised, 1 step): 22 to 24 s each on 16 vCPUs (AMD EPYC).", "r²SCANh relaxation in a fixed cell for the elastic constants, 3 runs (1 atom, 9×9×9 k-mesh, spin-polarised, 1 step): 65 to 70 s each on 16 vCPUs (AMD EPYC), summing to 3.4 min.", "r²SCAN single point for the elastic constants, 10 runs (1 atom, spin-polarised): from 7 s (9×9×9 k-mesh) to 26 s (10×10×10 k-mesh) on 4 vCPUs, summing to 2.8 min.", "r²SCAN single point for the elastic constants, 3 runs (1 atom, 19×19×19 k-mesh, spin-polarised): 32 s to 2.8 min each on 4 vCPUs, summing to 4.8 min.", "r²SCANh single point for the elastic constants, 3 runs (1 atom, 10×10×10 k-mesh, spin-polarised): 72 to 85 s each on 16 vCPUs (AMD EPYC), summing to 3.9 min.", "Together these used 2.7 vCPU-hours."]}}